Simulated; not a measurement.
{"film": "amorphous Ga₂O₃", "defect": "an oxygen vacancy", "method": "Plane-wave PAW DFT in VASP 6.6.1, with the potentials In_d, Ga_d_GW, Zn, O and H, at 450 eV, in a periodic amorphous cell of about 72 metal atoms, made self-consistent at the one k-point (¼, ¼, ¼). Each run begins with a rough one in PBEsol, which in a charged cell gives a BRMIX warning, as it starts from neutral atoms. Every run is a single point at a structure that r²SCAN relaxed in our DFT code, in a cell that a learned potential had quenched. A defect's structure is a minimum from a search about one site. It needn't be the lowest there, nor its charge the stable one. The cell has one defect for about 100 O, and a uniform background cancels any charge. Its O are matched to the perfect film's by the least movement, which also names any vacant site, and a distance from the defect is from the nearest of that site and its H. r²SCAN and LAK are meta-GGAs, and HSE06 is a screened hybrid. A quadrupole coupling, as NMR sees it, is C_Q = eQV_zz/h, where V_zz is the largest principal value in size of the electric field gradient at the nucleus, with the atoms at rest and no spin. η is that tensor's asymmetry, from 0 to 1, and near 1 the sign of C_Q means little. Q is 2.85783 for ²H, −25.58 for ¹⁷O, 772 for ¹¹⁵In, 107 for ⁷¹Ga and 122 for ⁶⁷Zn, in mb (Pyykkö, Mol. Phys. 116, 1328, 2018), the last good to 8%. The cores are frozen, so their polarisation is left out. The atoms described are any H, any hydroxyl's O, the nearest metal to any H on metal and, where electrons are trapped, the nearby metal or pair of metals whose spheres gain most s electrons in r²SCAN. Beside an H, those must also match the metals that hold the electrons in our DFT code. If that leaves no O or no metal, the most changed one is added, which is that within 4 Å whose 1s level the defect moves most, up or down. In, Ga and Zn count as bonded to O within 2.65, 2.35 and 2.5 Å, and to H within 2.45, 2.2 and 2.25, and H to O within 1.3.", "film's_making": "The film is modelled by 8 cubic, periodic and stoichiometric cells of 180 atoms, with no surface and no hydrogen of their own. A learned potential cooled each from a melt, at 10 K/ps from 1,900 to 700 K, at no pressure. r²SCAN relaxed the cells to zero pressure, though a cube keeps a shear stress of about 1 GPa, and aged them: it put a vacancy (neutral, and +2) or a proton at each O, or a hydride beside each metal atom, relaxed, undid that and relaxed again, and kept any form that was over 0.04 eV lower with no O–O or metal–metal bond. A wider search can still find lower ones. A sputtered or ALD film isn't made so, and its structure may differ.", "known_errors": "Against PySCF's r²SCAN with all electrons in 11 small molecules, the gradients at In, Ga and Zn were on average 10 to 12% too small with the usual potentials, and 2 to 4% with semicore ones, which free the next s and p shells. With either they were about 4% too small at O, and 3% too large at H. In four cells of amorphous InGaZnO₄, semicore potentials raised In's by 10%, Ga's by 9% and Zn's by 4%. No value here is corrected for that. In five defects' cells with the usual potentials, a cutoff of 600 eV or four k-points moved an element's in r²SCAN by under 1% on average. No larger cell was tried, and no second code has repeated a film.", "lab_check": "Against seven measured couplings of Zn, Ga and O in crystalline oxides and hydroxides, r²SCAN's median miss was 20%, which misses our bar of 15%, LAK's 20% and HSE06's 18%. r²SCAN's were 20 to 26% too small at three Ga, 43% at the one Zn, and up to 17% too large at three O. With semicore potentials, which we tried afterwards, its median miss was 18%. We found none at In or H, or in a film.", "series": "Quadrupole couplings: oxygen vacancies in amorphous Ga₂O₃", "cell": {"name": "cell 3, site 148", "atoms_with_no_defect": "Ga72 O108", "side_Å": 12.74, "film's_density_g/cm³": 5.26}, "charge": "+2", "metals_about_the_vacant_site_in_the_perfect_film": "Ga3", "atoms_within_4_Å_of_the_defect_or_described_below,_by_their_numbers_in_this_cell,_xyz_in_Å": "the vacant site: 0.00 0.00 0.00; O 82: -0.68 -0.77 -0.99; Ga 70: 1.39 0.06 -1.32; O 157: 1.30 1.47 -0.11; Ga 45: -1.20 -1.66 0.52; Ga 53: 1.12 1.16 1.69; O 107: 1.73 -0.55 1.88; O 72: 2.11 -1.55 -0.70; O 151: -1.66 -0.74 2.16; Ga 33: -2.06 -0.40 -2.15; O 125: 0.09 -2.92 0.88; Ga 10: 1.84 -2.26 1.03; O 172: 0.70 0.43 -3.03; O 116: -0.17 2.02 2.63; Ga 46: -1.61 0.92 3.04; O 148: -3.51 0.16 -1.02; O 95: -2.04 1.33 -2.82; O 114: -2.89 -2.34 0.37; O 165: -0.46 3.70 0.45; Ga 23: 1.25 3.52 -0.52; O 140: -0.01 3.25 -1.94; O 74: 3.29 0.47 -1.86; Ga 31: -0.38 2.04 -3.24", "about_this_form": ["The film doesn't go back once this defect is undone, so its changes include a lasting rearrangement."], "nuclei": [{"nucleus": "¹⁷O of atom 72", "is": "the most changed O within 4 Å", "neighbours_(and_how_many_O_each_metal_has)": "Ga at 1.87 Å (5 O), Ga at 1.89 Å (5 O), Ga at 1.89 Å (4 O)", "from_the_defect_Å": 2.71, "in_the_perfect_film": "Ga at 1.91 Å (4 O), Ga at 1.91 Å (4 O), Ga at 1.99 Å (5 O), Ga at 2.23 Å (5 O)", "moved_from_there_Å": 0.62, "in_the_perfect_film_in_r²SCAN": {"C_Q_MHz": 2.34, "η": 0.66}, "C_Q_MHz": {"r²SCAN": 5.41, "LAK": 5.14, "HSE06": 5.57}, "η": {"r²SCAN": 0.58, "LAK": 0.59, "HSE06": 0.59}}, {"nucleus": "⁷¹Ga of atom 23", "is": "the most changed metal within 4 Å", "neighbours": "O at 1.85, 1.92, 1.96, 2.04, 2.09 and 2.10 Å; nearest metal Ga at 2.82 Å", "from_the_defect_Å": 3.77, "in_the_perfect_film": "O at 1.90, 1.97, 2.00, 2.01, 2.06 and 2.10 Å; nearest metal Ga at 2.76 Å", "moved_from_there_Å": 0.37, "in_the_perfect_film_in_r²SCAN": {"C_Q_MHz": -13.8, "η": 0.34}, "C_Q_MHz": {"r²SCAN": -25.5, "LAK": -25.9, "HSE06": -26.5}, "η": {"r²SCAN": 0.67, "LAK": 0.67, "HSE06": 0.66}}], "other_atoms_within_4_Å": {"columns": "the atom (and its neighbours), its distance from the defect in Å, C_Q in MHz in the perfect film in r²SCAN, the same here in r²SCAN, LAK and HSE06, and η here in r²SCAN", "rows": ["O 82 (Ga3) 1.43 6.64 6.31 5.82 6.53 0.48", "Ga 70 (5 O) 1.92 15.9 17.2 17.8 17.9 0.09", "O 157 (Ga3, was Ga4) 1.96 3.08 5.52 5.17 5.71 0.63", "Ga 45 (4 O, was 5 O) 2.11 -17.5 16.8 16.8 17.6 0.26", "Ga 53 (4 O) 2.33 -19.7 29.4 29.6 30.6 0.65", "O 107 (Ga3) 2.62 5.47 5.83 5.58 5.95 0.54", "O 151 (Ga4) 2.82 -2.45 -3.61 -3.38 -3.77 0.51", "Ga 33 (4 O) 3.00 22.3 -20.1 -20.1 -21.0 0.55", "O 125 (Ga3) 3.05 6.14 6.25 5.90 6.38 0.40", "Ga 10 (5 O, was 4 O) 3.09 12.7 13.1 -13.2 13.4 0.98", "O 172 (Ga3) 3.14 6.35 6.45 6.13 6.63 0.16", "O 116 (Ga3) 3.32 4.75 4.63 4.38 4.77 0.64", "Ga 46 (5 O, was 4 O) 3.56 18.9 16.5 16.4 16.8 0.72", "O 148 (Ga3) 3.65 4.80 5.22 4.87 5.38 0.22", "O 95 (Ga3) 3.73 5.95 5.09 4.85 5.22 0.50", "O 114 (Ga3) 3.74 5.69 5.29 5.03 5.46 0.39", "O 165 (Ga3) 3.75 5.58 5.38 4.92 5.61 0.77", "O 140 (Ga3) 3.78 6.08 5.80 5.46 5.95 0.56", "O 74 (Ga3) 3.81 4.89 5.31 5.01 5.49 0.67", "Ga 31 (4 O) 3.85 15.3 22.1 22.1 22.6 0.45"]}, "run_times": ["r²SCAN ground state, with core levels and field gradients, in VASP, 2 runs (179 to 180 atoms): 475 to 586 s each on 16 vCPUs (Intel Xeon).", "LAK ground state, with core levels and field gradients, in VASP (179 atoms): 1,011 s on 16 vCPUs (AMD EPYC).", "HSE06 ground state, with core levels and field gradients, in VASP (179 atoms): 2,752 s on 16 vCPUs (Intel Xeon)."]}